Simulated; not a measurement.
{"formula": "Mg2Pd3Au4", "space_group": "C2/m", "property": "optical response and colour of a metal", "method": {"name": "r²SCAN", "program": "dft", "known_error": "In our tests on 21 metals, its reflectance near 633 nm missed the measured one by 4 percentage points in the median, but by 19 to 28 in copper, TiN and AuAl₂, and in an earlier test by 38 in VN."}, "notes": ["The spectrum is that of independent particles, without local fields or spin–orbit coupling. The free electrons' damping isn't calculated, but taken as 0.1 eV. The transitions between bands are smeared by 0.1 eV, and their lifetimes, which would smooth peaks and dips, are left out.", "A reflectance is a flat surface's at normal incidence, and the colour is that of its mirror reflection in daylight. They and ε are means over polarisations. The film is free-standing and has that mean ε, and the sunlight is AM1.5G. The sphere is far smaller than the wavelength, and a value for a range is a mean over photon energy.", "r²SCAN puts the filled d bands of Au too high, so any transitions from them begin too low, in a true metal by some tenths of an eV.", "The lowest plasmon is taken as the first energy at which ε₁ rises through zero with an ε₂ under 2, or under 5 if that zero is sharp."], "structure": {"cell": {"a": 9, "b": 4.056, "c": 8.503, "beta": 108.48}, "sites": [["Mg", "4i", 0.3304, 0, 0.7712], ["Pd", "2a", 0, 0, 0], ["Pd", "4i", 0.3336, 0, 0.4444], ["Au", "4i", 0.0036, 0, 0.3345], ["Au", "4i", 0.3347, 0, 0.1091]], "relaxed_in": "r²SCAN", "starting_structure": "a calculated one from the Alexandria database"}, "values": {"unscreened_plasma_energy_of_free_electrons_eV": 6.14, "least_unscreened_plasma_energy_over_polarisations_eV": 5.73, "polarisation_of_plasmon_and_onset": "in the direction in which the crystal conducts best", "lowest_plasmon_eV": null, "interband_onset_eV": null, "reflectance_percent": {"450 nm": 52, "550 nm": 56, "633 nm": 61, "650 nm": 62}, "permittivity_at_633_nm": {"ε1": -7.3, "ε2": 12}, "interband_ε2": {"0.5 eV": 78, "0.75 eV": 39, "1 eV": 22, "1.25 eV": 13, "1.5 eV": 13, "2 eV": 12, "3 eV": 9.0, "5 eV": 4.6}, "plasmonic_quality_−ε1/ε2_at_633_nm": 0.6, "colour_CIELAB": {"L*": 80, "a*": 2, "b*": 5, "C*": 5}, "sunlight_absorbed_by_an_opaque_piece_percent": 31, "daylight_through_a_10_nm_film_percent": 34, "width_of_hyperbolic_range_eV": 0.0, "absorption_of_a_small_sphere_in_water_um2_per_um3": {"400 to 700 nm": 24, "700 to 1350 nm": 4.9}, "mean_interband_ε2_from_800_to_2500_nm": 28}, "ground_state": {"method": "r²SCAN", "program": "dft", "energy_above_hull_meV_per_atom": 45, "magnetic_order": "none"}, "notes_on_the_results": {"notes": ["The free electrons' plasma energy is 6.14 eV (6.4 at 48° from a, 6.2 along b and 5.7 at 29° from c). The plasmon is given for light polarised in the direction in which the crystal conducts best. That polarisation's ε₁ first rises through zero at 7.14 eV, but with an ε₂ of 3.0 that is too damped to count as a plasmon. With such a loss a zero counts only if its width is under a fifth of its energy, and this one's width is more than that energy. That polarisation has no plasmon up to 24 eV.", "For light polarised in the direction in which the crystal conducts best, the ε₂ of the transitions between bands is already over 1 at 0.3 eV, the lowest energy that is looked at, so no onset is given.", "At 633 nm, depending on the polarisation, the reflectance runs from 57 to 63%, a contrast of 6 points.", "The absorption of a small sphere of it in water has no strong, clear peak between 0.5 and 5 eV, but rises to 91 μm² per μm³ by 5 eV. The sphere's plasmon needs ε₁ near −3.5 and a small ε₂.", "From 5.39 eV to 6.35 eV, ε₁ is negative for one polarisation and positive for another, and that is the widest of several such stretches. But to count as hyperbolic it has to be larger in size than ε₂ in both, and no such range is 0.05 eV wide. Within that stretch it comes nearest at 5.68 eV, where ε is −0.79 + 3.9i at 34° from c and 0.31 + 4.5i at 16° from a."]}, "run_times": {"this_property": ["r²SCAN single point with independent-particle optics (9 atoms, 480 k-points, 240-point k-mesh for the optics, 137 bands, k·p interpolation between the k-points): 61 s on 16 vCPUs (AMD EPYC)."]}}